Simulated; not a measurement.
{"formula": "MnSnF6", "space_group": "R-3", "property": "refractive index and optical absorption", "method": {"name": "r²SCAN+U by independent particles, moved to HSE06's gap, without excitons, local fields, phonons or spin–orbit coupling", "program": "dft", "known_error": "We have no test on magnets, and in our tests on 54 other crystals with direct gaps over 1.2 eV, it missed the refractive index measured below the gap by 3% on average."}, "notes": ["In a magnet one shift for all transitions is crude, and those within an ion's own shell, which colour many such crystals, are missing.", "The onsets share the error of HSE06's gap. We have no test on such salts of divalent manganese, and in our tests on ten ionic halides without moments, to which it gave 4 to 6 eV, HSE06 was 1.1 to 2.6 eV narrower than the measured band gap.", "The remaining notes are on the crystal's structure and ground state.", "In our tests on five chlorides and bromides, the gap in r²SCAN with a U was up to 1.5 eV too narrow. We have tested no fluoride, whose gap may be several eV too narrow.", "r²SCAN+U can choose the wrong magnetic order, or give one to a crystal that really has none."], "caution": "Some of these results are doubtful; see the notes after them.", "structure": {"cell": {"a": 5.286, "c": 14.329}, "sites": [["Mn", "3a", 0, 0, 0], ["Sn", "3b", 0, 0, 0.5], ["F", "18f", 0.012, 0.3836, 0.2467]], "relaxed_in": "r²SCAN+U (U = 1.7 eV on Mn)", "starting_structure": "a calculated one from the Materials Project"}, "values": {"refractive_index_at_long_wavelengths": 1.47, "electronic_permittivity": 2.15, "refractive_index_at_589_nm": 1.48, "birefringence_at_long_wavelengths": 0.007, "birefringence_at_589_nm": 0.008, "abbe_number": 52, "onset_of_direct_absorption_at_1_per_μm_eV": 4.68, "onset_above_band_gap_eV": 0.6, "onset_of_direct_absorption_at_10_per_μm_eV": 5.57, "direct_absorption_at_589_nm_per_μm": 0, "efficiency_of_an_ideal_solar_cell_0.5_μm_thick_by_direct_absorption_percent": 0.0}, "ground_state": {"method": "r²SCAN+U", "program": "dft", "energy_above_hull_meV_per_atom": 0, "magnetic_order": "antiferromagnetic"}, "notes_on_the_results": {"notes": ["Every transition is moved up by 1.08 eV, which makes the least direct gap 4.08 eV, as in HSE06. That is also its band gap.", "The transition across r²SCAN+U's least direct gap is forbidden or nearly so: its Kane energy 2|p|²/m is under 0.01 eV. No transition at that point up to 3.0 eV higher has a mean Kane energy of 1 eV.", "Direct absorption that is under 1 per μm, but can still matter in a thick piece, begins at the least direct gap of 4.08 eV.", "Some polarisation reaches 1 per μm at 4.60 eV, and at 4.79 eV all of them do, a spread of 0.19 eV. By axis, it is first reached at 4.70 eV across c and 4.65 eV along c.", "Up to 11 eV, the mean ε₂, smoothed, has peaks of 0.97 at 5.8 eV and 1.2 at 9.0 eV.", "The order of its spins splits polarisations that the given structure makes alike, so the spread of the onsets is unsure, and the birefringence may owe something to that order."]}, "run_times": {"this_property": ["HSE06 single point with band energies (16 atoms, 24 k-points, bands at 2 k-points, spin-polarised): 3.6 min on 16 vCPUs (Intel Xeon).", "r²SCAN+U single point with independent-particle optics, 2 runs (16 atoms, 200 k-points, spin-polarised): 32 s (1 k-point for the optics, 36 empty bands) and 11 min (60 empty bands) on 16 vCPUs (AMD EPYC).", "Together these used 4.0 vCPU-hours."]}}